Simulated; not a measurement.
{"formula": "UO2Cl2", "space_group": "Pnma", "property": "large polarons", "method": {"name": "r²SCAN, by Fröhlich's model and Feynman's solution of it, from the band masses, the Born charges and the vibrations at Γ", "program": "dft", "known_error": "In our tests on six simple semiconductors and halides, the electrons' coupling lay within 20% of the value that follows from measurements in five (listed by Devreese, arXiv:cond-mat/0004497) and was half of it in CuCl (whose measured phonon we took from memory), and holes, edges of d or f bands and compounds of Pb, Bi or Po weren't tested."}, "notes": ["Spin–orbit coupling is left out. Where an edge is made of the levels of U, other than s levels, it can change that carrier's mass severalfold, and the other values change with the mass.", "Masses are in electron masses, at the polar phonons' energy from each band edge, and α is the Fröhlich coupling. The model leaves out short-range forces, which can trap a carrier whatever its α.", "Here k is in the reciprocal vectors of the cell that is given.", "The remaining notes are on the crystal's structure and ground state.", "Where empty 5f levels set the gap, that in r²SCAN can be far narrower than a hybrid functional's, and we haven't tested it against measurement.", "With spin–orbit coupling a gap in r²SCAN is usually too narrow, so it needn't be nearer the real one than the gap without."], "values": {"electron_frohlich_coupling": null, "electron_polaron_binding_meV": null, "electron_polaron_mass_m_e": null, "hole_frohlich_coupling": 3.21, "hole_polaron_binding_meV": 127, "hole_polaron_mass_m_e": 2.7, "mean_longitudinal_polar_phonon_meV": 37}, "structure": {"cell": {"a": 5.792, "b": 8.471, "c": 8.79}, "sites": [["U", "4c", 0.0665, 0.25, 0.0699], ["O", "4c", 0.2999, 0.25, 0.9449], ["O", "4c", 0.3334, 0.25, 0.2908], ["Cl", "8d", 0.1824, 0.558, 0.1256]], "relaxed_in": "r²SCAN", "starting_structure": "a measured one from the Crystallography Open Database"}, "ground_state": {"method": "r²SCAN", "program": "dft", "energy_above_hull_meV_per_atom": 0, "magnetic_order": "none"}, "notes_on_the_results": {"notes": ["ε∞ is 3.96 and ε₀ is 8.92, and 1/ε∞ − 1/ε₀, as a mean over directions, is 0.136. The longitudinal polar modes that screen most lie between 21 and 102 meV. One mean stands for them only roughly.", "Electrons, at Γ: the conductivity mass is 17, and α uses ⟨√m⟩² = 14, over 2 bands. Summed over the polar modes, α is 10.19, and with a mean phonon of 38 meV the length √(ħ/2mω) is 2.7 Å. The polaron is bound by 524 meV, and its mass is 3300. With the band's anisotropy, the coupling adds to the polaron's mass, to first order, as α = 14.09 would in a round band. The bands' mixing, which is left out, would make the polaron heavier. By direction and band, the masses run from about 1.3 to 33 or more, so one mass stands for them only roughly. The polaron's binding and mass are unsure, since so strongly coupled a carrier may well trap itself and hop, which a large polaron's model doesn't describe. Many carriers would lie further from the edge than the band was followed, so the conductivity mass and the polaron's mass are rough. None of these numbers for the electrons counts as a value, since in r²SCAN another valley at a point near k = (0.24, 0, 0.44), or a flat stretch of the band, lies within 0.05 eV of their edge, and the model leaves that out.", "Holes, at Γ: the conductivity mass is 1.1, and α uses ⟨√m⟩² = 1.4. Summed over the polar modes, α is 3.21, and with a mean phonon of 38 meV the length √(ħ/2mω) is 8.5 Å. The polaron is bound by 127 meV, and its mass is 2.7. With the band's anisotropy, the coupling adds to the polaron's mass, to first order, as α = 4.43 would in a round band. By direction and band, the masses run from about 0.42 to 3.9 or more, so one mass stands for them only roughly.", "Each band within 0.12 eV of an edge is calculated out to 0.4 Å⁻¹ from it, and interpolated smoothly between the calculated directions. The conductivity mass is from the carriers' mean squared speed in those bands, by Boltzmann's weights. Their kT is set to two fifths of the phonons' energy, so that a parabolic band's current would be carried at that energy.", "For the coupling and the range of masses, a band is taken as a parabola in each direction, which understates α and the polaron's mass where it flattens further out. Where it doesn't reach the phonons' energy, the parabola is fitted where it comes nearest to that, and is rough. In the coupling, a split-off band counts by its Boltzmann factor at 300 K, or is left out if it's over 0.04 eV away and flat in some direction. A polaron's mass is the conductivity mass times the factor that Feynman's whole solution gives for the ellipsoid that best fits its band."]}, "run_times": {"this_property": ["r²SCAN DFPT Γ-point phonons, permittivity and Born charges with their ground state (20 atoms, 54 k-points, 96-point k-mesh for the field's response in a reduced basis): 18 min on 16 vCPUs (Intel Xeon).", "r²SCAN single point with band energies (20 atoms, 24 k-points, bands at 56 k-points): 12 s on 16 vCPUs (AMD EPYC).", "r²SCAN single point with band energies, 5 runs (20 atoms, 24 k-points): from 12 s (bands at 6 k-points) to 16 s (bands at 10 k-points) on 4 vCPUs (AMD EPYC), summing to 71 s.", "Together these used 4.9 vCPU-hours."]}}